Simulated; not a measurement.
{"title": "Selective deposition: AlH₃(NMe₃) [trihydrido(trimethylamine)aluminium] on a layer of the inhibitor aniline on bare Ru(0001)", "layer": {"each_molecule_binds_by": "aniline → C₆H₆N* + ½ H₂", "molecules_in_the_full_cell": 3, "molecules_per_nm2": 1.9, "note": "The layer is taken as given here, whether or not it would form and last at a process's temperature."}, "notation": "A star marks what is bound to the surface, and an inhibitor's group is written as its formula in square brackets.", "series": [{"series": "Selective deposition: AlH₃(NMe₃) [trihydrido(trimethylamine)aluminium] on a layer of aniline on each surface", "what_changes": "the surface"}, {"series": "Selective deposition: each precursor on a layer of aniline on bare Ru(0001)", "what_changes": "the precursor"}, {"series": "Selective deposition: AlH₃(NMe₃) [trihydrido(trimethylamine)aluminium] on a layer of each inhibitor on bare Ru(0001)", "what_changes": "the inhibitor"}], "method": {"slab": "The slab was cut from the bulk crystal, with 4 atomic layers. The lowest 2 are held at the bulk's places. Its pattern was then repeated in a wider cell. Learned potentials proposed the layer's packing. For this record DFT relaxed all but the 50 held atoms of the slab's 139 (Ru₁₀₀C₁₈H₁₈N₃), in a periodic cell of 13.49 by 13.49 Å at 120° (1.57 nm²) that is 25 Å high. Those atoms and that height are the full layer's.", "dft": "Plane-wave PAW DFT, with a cutoff of 510 eV (around which the plane waves fade out), a 2×2 mesh of k-points shifted from Γ by 0.5 and 0.5 of a step, Gaussian smearing of 0.2 eV and a dipole correction. Each gas is one molecule in a box, at the same cutoff. Structures were converged on r²SCAN+rVV10's own forces, to 0.05 eV/Å, or at worst 0.1, unless a doubt says otherwise, by our optimiser, in which a learned potential only chooses the next point. Each energy is then a single point with a search for lower electronic states, magnetic ones included. The values in optB88-vdW and rev-vdW-DF2 are such single points on r²SCAN+rVV10's structures, and not those methods' own minima or saddles.", "search": "The structures were proposed by the potential PET-MAD (PET-MAD-S 1.6, learned from r²SCAN without spin), with D3(BJ) added. For binding, the whole precursor was dropped on the layer from up to 32 starts, and the lowest were briefly annealed with the layer. A reaction's own start counts as bound too, unless the potential's way in to it has a hump that would hinder it. A lower start behind such a hump is noted, or listed as a reaction if it binds by over 1.8 eV. Each search's energies count from the lowest, in DFT, of a few forms of the layer alone, among them any lower one that it had itself made. These reactions were searched, unless a note says otherwise: the sort that is fastest on the clean face and up to two others, at the roomiest places that the layer leaves, and the likeliest of a few sorts of attack on the inhibitor. For each, the precursor was lowered into the layer from up to 32 starts, held with its bonds half made, and annealed. The lowest structures were climbed to saddles, or scanned along those bonds. Where the top was low, the precursor was also drawn back out by stages, to look for a higher point on its way in. DFT then converged the best path's top and its products, but didn't follow the path between them. A saddle has a negative curvature in DFT along the reacting bonds, and may have soft unstable motions besides. Where none was reached, the top is a structure that springs held, without the springs' energy, which can lie above or below the true saddle. Where the way in has a top too, the values are for the one whose free energy at 500 K is estimated to be higher, and each rate takes whichever is higher by its own method and temperature. A second learned potential also annealed some of the best structures, and its structure is used where DFT found that clearly lower. A lower pose or path, or another reaction altogether, may exist.", "states": "All of these are r²SCAN+rVV10's, unless a key names another method. An atom's number is its place in the cell, and a bonded neighbour is any atom within about 1.3 times the sum of the covalent radii, which at a saddle can be a mere contact. Energies count from the surface before the step, with any arriving gas far away. The dipole is the whole cell's, and is positive where its positive end is on top. The room above a site is the mean distance to the inhibitors' nearest heavy atom from points 1.5, 3 and 4.5 Å above it, each counted up to 6 Å. Positions are those of the precursor and the atoms that hold it, with the vacuum along +z.", "rates": "Rates are by transition-state theory, from each named method's energies on r²SCAN+rVV10's structures, with a value for each temperature. The spread is the range of the methods' logarithms. rev-vdW-DF2 and optB88-vdW are close kin, so their agreement shows little. Gases are ideal, with their translation, rigid rotation, symmetry number and spin. Estimated vibrations come from a rule of ours, which turns a gas's rigid motions into soft vibrations and is fitted to calculated ones, so their prefactors are only typical ones. On 919 calculated states, most of them outside that fit, it misses the free energy's thermal part by 12% on average (about 13-fold in a rate at 280 °C), and by far more with bulky ligands, so it's shifted to match a like calculated state where there is one. For a bulky precursor that is bonded or reacting on an insulator's layer, that shift instead comes from fits of ours to how tightly its structure is held, made on about 4,000 calculated states. With each face left out in turn, they miss those states' thermal part by 5% on average (about threefold in a rate at 250 °C). They're less sure in the most crowded states, and at a top that is no saddle. On a conductor's layer the same fits are used, and are less sure, since they were made on insulators. They're corrected there by half of their mean miss on the clean face, for that precursor or else for others. Every site is taken to cover 0.2 nm², to match the calculated one, to ignore its neighbours and to trap each molecule that strikes it while it's empty. Desorption follows from that by detailed balance. “At once” marks a constant over kT/h, about 10¹³ s⁻¹, where this theory fails and no spread is given. A reaction's rate is how fast an unreacted site is converted for good, if that were its only reaction. A product can fall back until its by-product leaves, or until a further step uses it up, which is assumed to take a second. Only the time that a site spends unreacted is counted, so a rate can exceed that step's. An H atom that splits off an arriving molecule on a metal is assumed not to return. The rate includes the wait for a molecule, so it can't exceed the collisions, and methods that all reach that limit may still differ on the barrier. Tunnelling, other conformers and a weakly bound molecule's free gliding are left out, so the spread isn't the whole error. These are single steps on an ideal face, and not rates of growth."}, "known_errors": ["This method's transition states missed our check against measurements: r²SCAN+rVV10 put 18 of 19, mostly of small molecules on silicon and metals, lower against the gas than experiments do, and was off by 0.38 eV on average (76% of their mean size, or 3.7 decades in a rate at 250 °C), and rev-vdW-DF2 by 0.30 eV (59%). A second check judged r²SCAN+rVV10's mean errors by pass marks that we fixed beforehand. Its measurements are mostly of small molecules, and its desorptions mostly of weakly bound ones, near 200 K. The 55 free-energy barriers to desorption from metals were 22% off, mostly too high, which passes, but is no better than guessing one value for all (rev-vdW-DF2 was 30% off, mostly too low, and misses). Without Au and Ag r²SCAN+rVV10's error is 32%, which would miss. The 31 on bare oxides and graphite were 18% off, which passes (rev-vdW-DF2 was 29% off, and misses). The 20 prefactors of desorption were 1.5 decades off, mostly too high, which only just passes, but is no better than guessing one value for all. The 16 free-energy barriers to a first reaction on metals were 26% off, mostly too low, which misses (rev-vdW-DF2 was 26% off, mostly too low, and misses). The 14 free-energy barriers to a layer's decomposition on metals were 51% off, mostly too high, which misses, and is no better than guessing one value for all (rev-vdW-DF2 was 50% off, and misses). The worst was four times too high, in a perfect layer that left its fragments no free site, and 3 more layers gave no value. The 10 chances that a precursor reacts at a collision were 4.2 decades off, too high in 8, which misses, and is no better than guessing one value for all (rev-vdW-DF2 was 4.0 decades off, too high in 8, and misses). About half of those references are our estimates from the dose that saturates a face, whereas the calculation is for its best site. The 12 chances that H₂ or CH₄ reacts at a collision with a metal were 1.6 decades off, too high in 12, which passes (rev-vdW-DF2 was 1.0 decades off, too high in 10, and passes). The 43 full layers' densities were 27% off, which misses. On metals the outcome was right for 42 of 43 molecules that react on heating, and 18 of 27 that leave whole, which misses. Another 5 of its slowest cases hadn't ended. No rate was checked for a precursor of Mo, Ru or Hf, on a native oxide, or for any precursor on a layer.", "The layer is one packing in a small periodic cell, on an ideal slab, and a missing molecule repeats in every cell. A real layer has a range of gaps, and boundaries and dirt, and can spread aside to make room. A co-reactant can also change it, as by hydrolysing a silane's remaining ligands. So these numbers don't say whether a real film grows. No barrier in a layer has been checked against a measurement.", "Forty cases on layers were searched again, from another seed and with twice the effort. In r²SCAN+rVV10, 76 bound states moved by 0.06 eV on average (5% of the binding), and three were lower by 0.2 to 0.9 eV. 126 reactions' tops moved by 0.15 eV (13% of their mean distance from the gas's level): 12 were lower by 0.2 to 1.3 eV, and 14 higher by 0.2 to 1.0. So the fastest rate at 250 °C moved over a hundredfold on 17 of 75 faces. Both searches share their potentials and their rules for sites, and can miss the same path.", "Outside the rates, energies are electronic ones, extrapolated to no smearing, with no zero-point, thermal or entropy terms and no spin–orbit coupling. They hold for this slab and coverage, and the slab's size wasn't varied for this case.", "These are calculated steps on ideal slabs, and no forecast of whether or where a film grows, even where the methods agree. A rule that we built on such steps called 22 of 50 published cases of selective deposition rightly (44%), where always saying “no selectivity” gets 25."], "on_the_full_layer": {"the_layer_alone": {"room_above_the_roomiest_site_Å": 3.2, "work_function_eV": 3.72, "dipole_e_Å": 1.22}, "binding": {"value": {"quantity": "adsorption energy of the whole precursor, which is negative where it binds", "eV": {"r²SCAN+rVV10": -3.78, "optB88-vdW": -3.09, "rev-vdW-DF2": -3.23}, "agreement": "The slab's 3 methods with dispersion agree on the sign, and span 0.69 eV, or 18% of r²SCAN+rVV10's value."}, "held_by": "bonding of its Al to the face's Ru and bonding of its H to the face's Ru", "shortest_distances_Å": {"its Al to the face's Ru": 2.4}, "height_of_its_Al_above_the_undisturbed_layer's_highest_heavy_atom_Å": -0.3, "bader_charge_of_the_bound_molecule_e": 0.71}, "reactions": [{"sort": "scission of its Al–H bond", "equation": "AlH₃(NMe₃) → AlH₂(NMe₃)* + H*", "outcome": "DFT converged a saddle, which in the learned potential leads from the whole precursor to the products. On the way in between the inhibitors, the potential found no hump that lay above both its own top of the reaction and a level 1.1 eV under the gas.", "doubts": ["Its product was made from a whole precursor that had reached the metal, by moving one H atom, and no path to that form was searched."], "values": [{"quantity": "energy of the saddle, from the layer and the gas apart", "eV": {"r²SCAN+rVV10": -3.59, "optB88-vdW": -2.9, "rev-vdW-DF2": -3.06}, "agreement": "The slab's 3 methods with dispersion agree on the sign, and span 0.69 eV, or 19% of r²SCAN+rVV10's value."}, {"quantity": "barrier, from the bound precursor to the saddle", "eV": {"r²SCAN+rVV10": 0.19, "optB88-vdW": 0.2, "rev-vdW-DF2": 0.16}, "agreement": "The slab's 3 methods with dispersion span 0.04 eV, or 21% of r²SCAN+rVV10's value."}, {"quantity": "that top less the same reaction's on the clean face, each from its own reactants apart, in its own cell and at its own best site, which needn't be the same one", "eV": {"r²SCAN+rVV10": 0.99, "optB88-vdW": 0.87, "rev-vdW-DF2": 0.92}, "agreement": "The slab's 3 methods with dispersion agree on the sign, and span 0.12 eV, or 12% of r²SCAN+rVV10's value."}, {"quantity": "reaction energy with all the products on the surface, from the layer and the gas apart", "eV": {"r²SCAN+rVV10": -3.69, "optB88-vdW": -2.99, "rev-vdW-DF2": -3.17}, "agreement": "The slab's 3 methods with dispersion agree on the sign, and span 0.70 eV, or 19% of r²SCAN+rVV10's value."}], "states": [{"state": "the reaction's top", "energy_eV": -3.59, "lengths_Å": {"Al140–H141": 2.38, "H141–Ru98": 1.69}, "height_of_its_Al_above_the_undisturbed_layer's_highest_heavy_atom_Å": -0.3, "bonded_neighbours_Å": {"Ru98": "H141 1.69, Al140 2.41, 9 Ru at 2.61 to 2.83", "Al140": "H143 1.81, H142 1.82, N145 2.03, Ru98 2.41, Ru97 2.42, Ru77 2.45", "H141": "Ru98 1.69"}, "bader_charges_e": {"Ru98": -0.45, "Al140": 2.18, "H141": -0.29}, "work_function_eV": 2.68, "dipole_e_Å": 2.1}, {"state": "the products on the surface", "energy_eV": -3.69, "lengths_Å": {"Al140–H141": 2.63, "H141–Ru98": 4.22}, "height_of_its_Al_above_the_undisturbed_layer's_highest_heavy_atom_Å": -0.3, "bonded_neighbours_Å": {"Ru98": "H142 1.73, Al140 2.45, 9 Ru at 2.60 to 2.81", "Al140": "H142 1.79, H143 1.82, N145 2.02, Ru97 2.38, Ru98 2.45, Ru77 2.47", "H141": "Ru97 1.78, Ru96 1.94"}, "bader_charges_e": {"Ru98": -0.16, "Al140": 2.17, "H141": -0.28}, "work_function_eV": 2.7, "dipole_e_Å": 2.09}], "positions_Å": {"the reaction's top": "Ru77 2.70 12.53 12.37; Ru97 4.14 10.09 12.34; Ru98 1.31 10.07 12.38; Al140 2.74 10.85 14.16; H141 1.22 9.07 13.74; H142 2.69 12.67 14.09; H143 4.34 10.04 14.03; C144 4.14 11.45 16.57; N145 2.87 10.78 16.18; C146 1.74 11.47 16.85; C147 2.91 9.37 16.62; H148 4.09 12.50 16.29; H149 4.97 10.98 16.05; H150 4.28 11.37 17.65; H151 1.67 12.49 16.49; H152 1.90 11.47 17.93; H153 0.81 10.95 16.62; H154 2.98 9.32 17.71; H155 3.78 8.88 16.18; H156 2.00 8.86 16.28"}}, {"sort": "the reaction of a pose as DFT relaxed it", "equation": "AlH₃(NMe₃) → its products* (Al–N parted)"}], "not_searched": ["No further reaction was searched, since in the learned potential the precursor reacts freely with the face itself."], "note_on_the_rates": "The bound precursor hardly leaves at these temperatures, so its metal is taken up however slowly it then reacts.", "rates": {"celsius": [150, 250, 350], "gas_pressure_Pa": 10, "log10_collisions_with_a_site_per_second": [4.4, 4.4, 4.3], "the_whole_molecule": {"vibrations": "estimated", "entropy_of_adsorption_J_per_mol_K_at_250_C_and_1_bar": -192, "desorption": {"log10_prefactor_per_second_at_250_C": 18.2, "arrhenius_activation_energy_eV_at_250_C": {"r²SCAN+rVV10": 3.67, "rev-vdW-DF2": 3.12, "optB88-vdW": 2.98}, "log10_rate_constant_per_second": {"r²SCAN+rVV10": [-25.6, -17.2, -11.5], "rev-vdW-DF2": [-19.0, -11.9, -7.0], "optB88-vdW": [-17.3, -10.5, -5.9], "spread": [8.3, 6.7, 5.6]}}, "log10_share_of_sites_taken_if_it_did_not_react": {"r²SCAN+rVV10": [0.0, 0.0, 0.0], "rev-vdW-DF2": [0.0, 0.0, 0.0], "optB88-vdW": [0.0, 0.0, 0.0], "spread": [0.0, 0.0, 0.0]}}, "reactions": [{"equation": "AlH₃(NMe₃) → AlH₂(NMe₃)* + H*", "note": "By r²SCAN+rVV10 at 150 °C its H could return within a second, so its rate holds only if that H is carried off.", "vibrations": "estimated", "over_its_transition_state_from_the_bound_molecule": {"log10_prefactor_per_second_at_250_C": 12.8, "arrhenius_activation_energy_eV_at_250_C": {"r²SCAN+rVV10": 0.18, "rev-vdW-DF2": 0.15, "optB88-vdW": 0.18}, "log10_rate_constant_per_second": {"r²SCAN+rVV10": [10.7, 11.1, 11.4], "rev-vdW-DF2": [11.0, 11.3, 11.6], "optB88-vdW": [10.7, 11.1, 11.3], "spread": [0.3, 0.2, 0.3]}}, "log10_reverse_rate_constant_per_second": {"r²SCAN+rVV10": [11.9, 12.1, 12.2], "rev-vdW-DF2": [11.8, 12.0, 12.2], "optB88-vdW": [11.9, 12.1, 12.2], "spread": [0.1, 0.1, 0.0]}, "log10_chance_that_a_colliding_molecule_reacts_before_it_leaves": {"r²SCAN+rVV10": [0.0, 0.0, 0.0], "rev-vdW-DF2": [0.0, 0.0, 0.0], "optB88-vdW": [0.0, 0.0, 0.0], "spread": [0.0, 0.0, 0.0]}, "log10_rate_per_site_per_second_if_it_were_the_only_reaction": {"r²SCAN+rVV10": [4.4, 4.4, 4.3], "rev-vdW-DF2": [4.4, 4.4, 4.3], "optB88-vdW": [4.4, 4.4, 4.3], "spread": [0.0, 0.0, 0.0]}}, {"equation": "AlH₃(NMe₃) → its products* (Al–N parted)"}]}}, "on_the_layer_with_one_molecule_missing": {"the_layer_alone": {"room_above_the_roomiest_site_Å": 4.9, "work_function_eV": 4.07, "dipole_e_Å": 0.94}, "binding": {"value": {"quantity": "adsorption energy of the whole precursor, which is negative where it binds", "eV": {"r²SCAN+rVV10": -4.31, "optB88-vdW": -3.56, "rev-vdW-DF2": -3.73}, "agreement": "The slab's 3 methods with dispersion agree on the sign, and span 0.75 eV, or 17% of r²SCAN+rVV10's value."}, "held_by": "bonding of its Al to the face's Ru and bonding of its H to the face's Ru", "shortest_distances_Å": {"its Al to the face's Ru": 2.41}, "height_of_its_Al_above_the_undisturbed_layer's_highest_heavy_atom_Å": -0.4, "bader_charge_of_the_bound_molecule_e": 0.81}, "reactions": [{"sort": "scission of its Al–H bond", "equation": "AlH₃(NMe₃) → AlH₂(NMe₃)* + H*", "outcome": "DFT converged a saddle, which in the learned potential leads from the whole precursor to the products. On the way in between the inhibitors, the potential found no hump that lay above both its own top of the reaction and a level 1.1 eV under the gas.", "values": [{"quantity": "energy of the saddle, from the layer and the gas apart", "eV": {"r²SCAN+rVV10": -4.2, "optB88-vdW": -3.44, "rev-vdW-DF2": -3.62}, "agreement": "The slab's 3 methods with dispersion agree on the sign, and span 0.76 eV, or 18% of r²SCAN+rVV10's value."}, {"quantity": "barrier, from the bound precursor to the saddle", "eV": {"r²SCAN+rVV10": 0.11, "optB88-vdW": 0.12, "rev-vdW-DF2": 0.1}, "agreement": "The slab's 3 methods with dispersion span 0.02 eV, or 18% of r²SCAN+rVV10's value."}, {"quantity": "that top less the same reaction's on the clean face, each from its own reactants apart, in its own cell and at its own best site, which needn't be the same one", "eV": {"r²SCAN+rVV10": 0.38, "optB88-vdW": 0.33, "rev-vdW-DF2": 0.37}, "agreement": "The slab's 3 methods with dispersion agree on the sign, and span 0.05 eV, or 13% of r²SCAN+rVV10's value."}, {"quantity": "reaction energy with all the products on the surface, from the layer and the gas apart", "eV": {"r²SCAN+rVV10": -4.25, "optB88-vdW": -3.49, "rev-vdW-DF2": -3.69}, "agreement": "The slab's 3 methods with dispersion agree on the sign, and span 0.76 eV, or 18% of r²SCAN+rVV10's value."}], "states": [{"state": "the reaction's top", "energy_eV": -4.2, "lengths_Å": {"Al127–H128": 2.49, "H128–Ru76": 1.67}, "height_of_its_Al_above_the_undisturbed_layer's_highest_heavy_atom_Å": -0.4, "bonded_neighbours_Å": {"Ru76": "H128 1.67, Al127 2.39, 9 Ru at 2.57 to 2.91", "Al127": "H130 1.82, H129 1.87, N132 1.98, Ru76 2.39, Ru81 2.41, Ru77 2.45", "H128": "Ru76 1.67"}, "bader_charges_e": {"Ru76": -0.49, "Al127": 2.2, "H128": -0.27}, "work_function_eV": 2.84, "dipole_e_Å": 1.99}, {"state": "the products on the surface", "energy_eV": -4.25, "lengths_Å": {"Al127–H128": 3.09, "H128–Ru76": 1.77}, "height_of_its_Al_above_the_undisturbed_layer's_highest_heavy_atom_Å": -0.4, "bonded_neighbours_Å": {"Ru76": "H128 1.77, Al127 2.41, 9 Ru at 2.59 to 2.88", "Al127": "H130 1.82, H129 1.87, N132 1.98, Ru81 2.40, Ru76 2.41, Ru77 2.44", "H128": "Ru76 1.77, Ru96 1.96, Ru80 2.00"}, "bader_charges_e": {"Ru76": -0.5, "Al127": 2.17, "H128": -0.29}, "work_function_eV": 2.85, "dipole_e_Å": 1.98}], "positions_Å": {"the reaction's top": "Ru76 12.25 0.71 12.38; Ru77 9.40 0.73 12.36; Ru81 10.79 3.23 12.37; Al127 10.87 1.58 14.13; H128 12.75 -0.02 13.79; H129 10.73 3.44 14.05; H130 9.28 0.70 14.07; C131 9.84 2.23 16.69; N132 11.01 1.53 16.10; C133 12.26 2.22 16.50; C134 11.04 0.12 16.55; H135 9.84 3.26 16.35; H136 8.92 1.75 16.34; H137 9.89 2.19 17.78; H138 12.24 3.25 16.14; H139 12.36 2.20 17.59; H140 13.11 1.71 16.05; H141 11.11 0.08 17.64; H142 10.13 -0.38 16.22; H143 11.90 -0.38 16.11"}}, {"sort": "the reaction of a pose as DFT relaxed it", "equation": "AlH₃(NMe₃) → its products* (Al–H parted)", "outcome": "A pose that the learned potential had reached from the gas, with springs keeping the precursor whole, reacted as DFT relaxed it. No barrier before that pose was searched for.", "values": [{"quantity": "reaction energy with all the products on the surface, from the layer and the gas apart", "eV": {"r²SCAN+rVV10": -3.69, "optB88-vdW": -3.21, "rev-vdW-DF2": -3.3}, "agreement": "The slab's 3 methods with dispersion agree on the sign, and span 0.48 eV, or 13% of r²SCAN+rVV10's value."}], "states": [{"state": "the products on the surface", "energy_eV": -3.69, "height_of_its_Al_above_the_undisturbed_layer's_highest_heavy_atom_Å": 0.1, "bonded_neighbours_Å": {"Al127": "H129 1.62, H128 1.99, N101 1.95, N132 2.12, Ru82 2.52, Ru78 2.75, Ru77 3.00"}, "bader_charges_e": {"Al127": 2.35}, "work_function_eV": 3.31, "dipole_e_Å": 1.6}]}], "not_searched": ["No further reaction was searched, since in the learned potential the precursor reacts freely with the face itself."], "note_on_the_rates": "The bound precursor hardly leaves at these temperatures, so its metal is taken up however slowly it then reacts.", "rates": {"celsius": [150, 250, 350], "gas_pressure_Pa": 10, "log10_collisions_with_a_site_per_second": [4.4, 4.4, 4.3], "the_whole_molecule": {"vibrations": "estimated", "entropy_of_adsorption_J_per_mol_K_at_250_C_and_1_bar": -176, "desorption": {"log10_prefactor_per_second_at_250_C": 17.3, "arrhenius_activation_energy_eV_at_250_C": {"r²SCAN+rVV10": 4.2, "rev-vdW-DF2": 3.62, "optB88-vdW": 3.45}, "log10_rate_constant_per_second": {"r²SCAN+rVV10": [-32.7, -23.1, -16.7], "rev-vdW-DF2": [-25.8, -17.5, -11.9], "optB88-vdW": [-23.8, -15.9, -10.6], "spread": [8.9, 7.2, 6.1]}}, "log10_share_of_sites_taken_if_it_did_not_react": {"r²SCAN+rVV10": [0.0, 0.0, 0.0], "rev-vdW-DF2": [0.0, 0.0, 0.0], "optB88-vdW": [0.0, 0.0, 0.0], "spread": [0.0, 0.0, 0.0]}}, "reactions": [{"equation": "AlH₃(NMe₃) → AlH₂(NMe₃)* + H*", "note": "By r²SCAN+rVV10 at 150 °C its H could return within a second, so its rate holds only if that H is carried off.", "vibrations": "estimated", "over_its_transition_state_from_the_bound_molecule": {"log10_prefactor_per_second_at_250_C": 12.8, "arrhenius_activation_energy_eV_at_250_C": {"r²SCAN+rVV10": 0.1, "rev-vdW-DF2": 0.09, "optB88-vdW": 0.11}, "log10_rate_constant_per_second": {"r²SCAN+rVV10": [11.6, 11.9, 12.0], "rev-vdW-DF2": [11.8, 12.0, 12.1], "optB88-vdW": [11.5, 11.8, 11.9], "spread": [0.3, 0.2, 0.2]}}, "log10_reverse_rate_constant_per_second": {"r²SCAN+rVV10": [12.5, 12.6, 12.6], "rev-vdW-DF2": [12.4, 12.5, 12.6], "optB88-vdW": [12.6, 12.6, 12.7], "spread": [0.2, 0.1, 0.1]}, "log10_chance_that_a_colliding_molecule_reacts_before_it_leaves": {"r²SCAN+rVV10": [0.0, 0.0, 0.0], "rev-vdW-DF2": [0.0, 0.0, 0.0], "optB88-vdW": [0.0, 0.0, 0.0], "spread": [0.0, 0.0, 0.0]}, "log10_rate_per_site_per_second_if_it_were_the_only_reaction": {"r²SCAN+rVV10": [4.4, 4.4, 4.3], "rev-vdW-DF2": [4.4, 4.4, 4.3], "optB88-vdW": [4.4, 4.4, 4.3], "spread": [0.0, 0.0, 0.0]}}, {"equation": "AlH₃(NMe₃) → its products* (Al–H parted)", "note": "No barrier was found on the path to its product. By r²SCAN+rVV10 at 150 °C its product mostly falls back, so its rate rests on the assumed further step, and would be higher if that is quicker.", "vibrations": "estimated", "log10_rate_per_site_per_second_if_it_were_the_only_reaction": {"r²SCAN+rVV10": [-8.2, -6.8, -5.8], "rev-vdW-DF2": [-5.9, -4.9, -4.3], "optB88-vdW": [-5.0, -4.2, -3.6], "spread": [3.2, 2.6, 2.2]}}]}}, "run_times": ["annealing of the layer with the learned potential PET-MAD and D3(BJ), 2 runs (126 to 139 atoms): 431 to 497 s each on 16 vCPUs (AMD EPYC).", "search for the precursor's poses on the layer with the learned potential PET-MAD and D3(BJ), 2 runs (143 to 156 atoms): 609 to 683 s each on 16 vCPUs (Intel Xeon).", "search for the precursor's reaction in the layer with the learned potential PET-MAD and D3(BJ), 2 runs (143 to 156 atoms): 1,376 to 3,107 s each on 16 vCPUs (AMD EPYC, Intel Xeon).", "r²SCAN+rVV10 relaxation of a molecule in the DFT code, with the learned potential PET-MAD choosing the steps (17 atoms): 25 s on 8 vCPUs (AMD EPYC).", "r²SCAN+rVV10 single point of a molecule in the DFT code, with a search for lower electronic states (17 atoms): 35 s on 8 vCPUs (AMD EPYC).", "r²SCAN+rVV10 relaxation, with the learned potential PET-MAD choosing the steps, 10 runs (126 to 156 atoms): 83 to 384 s each on 16 vCPUs (AMD EPYC, Intel Xeon).", "anneals by molecular dynamics, and relaxations with a learned potential, and not DFT, 5 runs (143 to 156 atoms): 156 to 176 s each on one shared H100.", "r²SCAN+rVV10 single point, with a search for lower electronic states, 11 runs (126 to 156 atoms): 1,529 to 5,051 s each on 16 vCPUs (AMD EPYC, Intel Xeon).", "r²SCAN+rVV10 search for a saddle in the DFT code, with the learned potential PET-MAD choosing the steps, 3 runs (143 to 156 atoms): 705 to 1,502 s each on 16 vCPUs (Intel Xeon).", "rev-vdW-DF2 single point, with a search for lower electronic states, 10 runs (126 to 156 atoms): 746 to 2,527 s each on 16 vCPUs (AMD EPYC, Intel Xeon).", "optB88-vdW single point, with a search for lower electronic states, 10 runs (126 to 156 atoms): 690 to 3,357 s each on 16 vCPUs (AMD EPYC, Intel Xeon).", "rev-vdW-DF2 single point of a molecule in the DFT code, with a search for lower electronic states (17 atoms): 25 s on 8 vCPUs (AMD EPYC).", "optB88-vdW single point of a molecule in the DFT code, with a search for lower electronic states (17 atoms): 24 s on 8 vCPUs (AMD EPYC)."]}